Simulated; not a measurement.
{"formula": "Mg2Pt5In", "space_group": "Pbam", "property": "Bader charges", "method": {"name": "r²SCAN, with Bader's analysis of the density", "program": "our DFT code", "known_error": "In our tests on over 100 crystals, our DFT code's and VASP's mean charges of an element differed by 0.01 e in the median, and by about 0.3 e at most, in perchlorates, where our DFT code's match a calculation with all the electrons."}, "notes": ["Sites are numbered by element in the order of the structure's list, and are given only where an element's atoms differ by 0.05 e or more.", "A Bader charge is not an oxidation state: in a salt it's usually smaller, and in an alloy it also counts how the atoms share the space.", "Our own script averages the atoms' charges, and gives any maximum of the density on a bond between two like atoms of a non-metal or metalloid to those atoms.", "Electrons between the atoms, as in an electride, count as an atom's unless the density has a maximum there.", "The values leave out spin–orbit coupling."], "values": {"mean_charges_e": {"Mg": 1.65, "Pt": -0.81, "In": 0.75}, "charges_of_unlike_sites_e": {"Pt1": -0.82, "Pt2": -0.86, "Pt3": -0.76}, "mean_basin_volumes_Å3": {"Mg": 5.1, "Pt": 20.3, "In": 14.8}}, "structure": {"cell": {"a": 5.596, "b": 11.133, "c": 4.059}, "sites": [["Mg", "4g", 0.2109, 0.1375, 0], ["Pt", "2b", 0, 0, 0.5], ["Pt", "4g", 0.2304, 0.3813, 0], ["Pt", "4h", 0.0302, 0.7476, 0.5], ["In", "2d", 0, 0.5, 0.5]], "relaxed_in": "r²SCAN", "starting_structure": "a calculated one from the Alexandria database"}, "ground_state": {"method": "r²SCAN", "program": "our DFT code", "energy_above_hull_meV_per_atom": 0, "magnetic_order": "none"}, "run_times": {"this_property": ["Our DFT code, r²SCAN single point with Bader charges (16 atoms, 378 k-points): 18 s on 16 vCPUs (AMD EPYC)."]}}